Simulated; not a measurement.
{"formula": "Ag2ScInS4", "space_group": "I-4", "property": "electric field gradients and quadrupole couplings", "method": {"name": "r²SCAN", "program": "dft", "known_error": "In our tests on 74 crystals, 83 quadrupole couplings of various elements lay typically 10% from the measured ones, and within 25% four times in five, though small ones can be far off."}, "notes": ["The gradients are for atoms at rest. Vzz is the tensor's principal value of largest size. A coupling is the size of eQVzz/h, for the isotope's tabulated quadrupole moment Q (Stone, IAEA, INDC(NDS)-0833, 2021). A site's number counts its element's sites in the structure's order.", "Spin–orbit coupling is left out, which can move the gradients at and beside In. In our tests it moved some heavy elements' by next to nothing, and Bi's in Bi₂Se₃ by over half.", "The remaining notes are on the crystal's structure and ground state.", "r²SCAN puts Cu's and Ag's filled d levels too high, so such a compound's gap is typically 0.6 to 1.1 eV too narrow, and can close."], "values": {"sites": {"Ag1": {"Vzz_1e21_V_per_m2": 1.8, "asymmetry": 0.0}, "Ag2": {"Vzz_1e21_V_per_m2": 1.72, "asymmetry": 0.0}, "Sc": {"Vzz_1e21_V_per_m2": -0.82, "asymmetry": 0.0, "isotope": "45Sc", "quadrupole_coupling_size_MHz": 4.35, "highest_NQR_line_MHz": 0.933}, "In": {"Vzz_1e21_V_per_m2": -1.09, "asymmetry": 0.0, "Vzz_axis": "along c", "isotope": "115In", "quadrupole_coupling_size_MHz": 20.4, "highest_NQR_line_MHz": 3.4}, "S": {"Vzz_1e21_V_per_m2": 6.84, "asymmetry": 0.41, "isotope": "33S", "quadrupole_coupling_size_MHz": 11.5, "highest_NQR_line_MHz": 5.9}}}, "structure": {"cell": {"a": 5.837, "c": 11.459}, "sites": [["Ag", "2a", 0, 0, 0], ["Ag", "2c", 0, 0.5, 0.25], ["Sc", "2b", 0, 0, 0.5], ["In", "2d", 0, 0.5, 0.75], ["S", "8g", 0.2352, 0.2489, 0.6241]], "relaxed_in": "r²SCAN", "starting_structure": "a calculated one from the Alexandria database"}, "ground_state": {"method": "r²SCAN", "program": "dft", "energy_above_hull_meV_per_atom": 75, "magnetic_order": "none"}, "notes_on_the_results": {"notes": ["By Löwdin's projections, In's p orbital along the axis of Vzz holds 0.53 electrons, and the two across it 0.52 each on average. These counts move charge from anions to cations, so they compare only between sites with like neighbours, and to about 0.03 electron. In our tests an imbalance of under 0.2 electron followed the gradient poorly."]}, "run_times": {"this_property": ["r²SCAN single point with electric field gradients (8 atoms, 200 k-points): 13 s on 4 vCPUs (AMD EPYC).", "r²SCAN single point (8 atoms, 200 k-points): 17 s on 4 vCPUs (AMD EPYC).", "Together these used 2.0 vCPU-minutes."]}}